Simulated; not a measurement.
{"formula": "Ca2YBiO6", "space_group": "R-3", "property": "effective masses", "method": {"name": "r²SCAN without spin–orbit coupling or phonons, as the bare bands' conductivity masses, averaged over each edge's carriers at 300 K", "program": "The DFT code and BoltzTraP2 26.3.1", "known_error": "In our tests against HSE06 with spin–orbit coupling, r²SCAN's mean masses were 8% off for the electrons of 12 semiconductors and 13% off for the holes of nine, which were mostly too light."}, "notes": ["A carrier's mass is the harmonic mean over directions.", "The distance to the next band is the least at one k-point, among the states within 0.1 eV of the edge.", "Spin–orbit coupling on its heavy atoms can change the masses markedly.", "Coordinates of k are in the reciprocal axes of the conventional cell.", "The remaining notes are on the crystal's structure and ground state.", "The gap in r²SCAN is typically 20 to 30% too narrow, by our tests."], "caution": "The crystal's structure or ground state is in some doubt; see the notes after the results.", "structure": {"cell": {"a": 5.853, "c": 14.456}, "sites": [["Ca", "6c", 0, 0, 0.2774], ["Y", "3a", 0, 0, 0], ["Bi", "3b", 0, 0, 0.5], ["O", "18f", 0.0277, 0.4045, 0.2545]], "relaxed_in": "r²SCAN", "starting_structure": "a calculated one from the Alexandria database"}, "values": {"electron_mass_mₑ": 0.66, "electron_masses_by_direction_mₑ": {"in the ab plane": 0.73, "along c": 0.55}, "electron_density_of_states_mass_mₑ": 0.67, "effective_density_of_conduction_states_at_300_K_per_cm3": 1.4e+19, "conduction_bottom_at": "Γ", "distance_to_the_next_conduction_band_eV": 2.86, "hole_mass_mₑ": 2.5, "hole_masses_by_direction_mₑ": {"in the ab plane": 2.2, "along c": 3.5}, "hole_density_of_states_mass_mₑ": 6.2, "effective_density_of_valence_states_at_300_K_per_cm3": 3.9e+20, "valence_top_at": "zone-boundary point k = (0.5, 0, 0.5)", "distance_to_the_next_valence_band_eV": 0.0}, "ground_state": {"method": "r²SCAN", "program": "dft", "energy_above_hull_meV_per_atom": 18, "magnetic_order": "none"}, "notes_on_the_results": {"notes": ["The remaining notes are on the crystal's structure and ground state.", "Another structure of this formula, one from Alexandria in space group R3, lies 18 meV per atom below the crystal."]}, "run_times": {"this_property": ["r²SCAN single point with band energies, 2 runs (10 atoms, 4×4×4 k-mesh): 5 s (bands at 3 k-points) and 8 s (bands at 60 k-points) on 4 vCPUs (AMD EPYC).", "r²SCAN single point with band energies, 4 runs (10 atoms, 4×4×4 k-mesh): from 10 s to 13 s (both of those: bands at 320 k-points) on 16 vCPUs (AMD EPYC), summing to 46 s.", "BoltzTraP2, band interpolation and Boltzmann transport (10 atoms, 7 bands, 576 irreducible k-points): 53 s on 4 vCPUs (AMD EPYC).", "Together these used 17 vCPU-minutes."]}}